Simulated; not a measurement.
{"material": "amorphous Zr₇₀Y₂₁Hf₉ oxynitride with 8% N", "nominal_atomic_percent": {"Hf": 3.19, "N": 5.17, "O": 59.4, "Y": 7.44, "Zr": 24.8}, "how_its_cells_were_made": "The learned potential PET-MAD-S 1.6 cooled 6 melts of about 100 atoms (starting temperature 3400 to 4300 K) at 74 to 260 K/ps, with its pressure corrected to DFT's, to 45% of their starting temperature, and then to 300 K in a few ps. VASP, in r²SCAN+rVV10 without spin, then relaxed each glass's atoms and volume at 0 K. Springs kept the hot anions from pairing. So fast a quench leaves more disorder than a real glass has, and the composition may really crystallise or unmix.", "cell": "Number 2 of 6. One cell's values scatter about the glass's.", "atoms_in_the_cell": {"Hf": 3, "N": 5, "O": 57, "Y": 7, "Zr": 24}, "structure": {"method": "A learned potential's quench, last relaxed in r²SCAN+rVV10 by our DFT code.", "cubic_cell_side_angstrom": 10.547, "positions_angstrom": {"Hf": [[6.96, 5.74, 3.43], [10.26, 0.35, 5.06], [5.98, 3.18, 1.16]], "N": [[1.31, 5.56, 6.71], [5.17, 7.12, 3.4], [5.11, 6.79, 9.07], [8.97, 3.87, 7.42], [10.51, 5.19, 9.87]], "O": [[3.96, 0.18, 8.16], [5.48, 1.53, 10.36], [10.37, 7.21, 4.8], [10.05, 0.36, 1.58], [7.29, 1.4, 1.65], [3.14, 3.72, 4.57], [8.6, 5.18, 4.42], [2.93, 4.36, 9.71], [4.61, 4.64, 1.88], [4.08, 7.55, 1.2], [2.71, 7.0, 9.63], [3.19, 8.98, 4.69], [7.83, 7.7, 3.17], [9.49, 9.54, 3.81], [9.28, 1.81, 3.8], [1.4, 2.69, 7.94], [8.75, 7.29, 7.13], [7.91, 3.37, 10.54], [5.63, 8.62, 7.26], [4.4, 1.36, 5.05], [2.91, 8.26, 7.27], [9.85, 1.73, 6.41], [2.6, 1.69, 0.06], [2.52, 0.14, 2.37], [2.18, 6.71, 3.74], [10.51, 2.23, 10.51], [9.7, 6.74, 1.5], [1.88, 5.62, 1.29], [1.72, 3.02, 2.29], [5.62, 4.58, 4.41], [4.67, 1.95, 2.32], [8.74, 9.9, 6.23], [1.12, 8.38, 1.93], [0.38, 0.34, 8.75], [6.11, 4.84, 7.19], [0.23, 3.86, 4.72], [3.85, 6.42, 5.68], [7.72, 9.32, 1.12], [5.43, 9.51, 10.45], [1.61, 1.32, 5.03], [6.82, 6.27, 1.21], [0.42, 7.44, 8.52], [3.58, 3.67, 7.05], [0.82, 9.44, 6.09], [9.97, 4.11, 1.72], [8.02, 1.5, 8.77], [5.47, 4.07, 9.94], [2.73, 9.6, 10.49], [7.01, 2.25, 5.25], [7.42, 4.0, 2.36], [7.91, 5.71, 9.12], [6.42, 9.69, 4.96], [5.79, 2.25, 7.6], [7.63, 9.51, 8.79], [10.3, 8.95, 10.46], [4.95, 9.78, 2.45], [6.81, 6.94, 5.53]], "Y": [[0.22, 5.55, 3.26], [6.22, 0.82, 3.64], [3.84, 2.41, 8.87], [3.38, 5.76, 7.76], [2.81, 10.46, 6.36], [6.74, 0.13, 7.02], [9.75, 9.14, 8.17]], "Zr": [[4.16, 5.76, 0.15], [4.03, 8.64, 8.97], [6.71, 6.74, 7.73], [5.09, 8.09, 5.24], [3.85, 5.48, 3.66], [8.61, 5.26, 0.49], [10.03, 5.74, 7.92], [0.96, 0.24, 0.13], [9.51, 8.79, 1.95], [8.84, 3.34, 5.33], [7.11, 3.58, 8.57], [8.55, 8.09, 5.12], [1.62, 3.57, 6.13], [2.82, 1.91, 3.42], [0.89, 7.08, 10.53], [9.18, 2.23, 1.81], [6.08, 8.13, 1.67], [1.68, 7.46, 5.69], [4.07, 0.36, 0.84], [1.37, 3.81, 0.42], [2.95, 8.56, 2.64], [5.16, 3.21, 5.82], [7.13, 0.17, 10.29], [10.02, 2.23, 8.42]]}}, "density": {"method": "The volume that VASP's r²SCAN+rVV10 gave after the learned potential's quench.", "known_error": "It was 4% from the measured density (root mean square) in 45 oxide glasses and dense films.", "g_per_cm3": 6.13}, "thermal_conductivity": {"method": "Calculated by the harmonic theory of Allen and Feldman, in r²SCAN+rVV10 without spin, by our plane-wave PAW DFT code. That relaxed the cell's atoms again at its volume, to 0.003 eV/Å, and found its force constants by perturbation theory, at 500 eV and Γ. They were interpolated to 4×4×4 wavevectors, with the long-ranged forces of the Born charges. A mode's diffusivity sums its couplings to the others by the heat flux, and we gave that sum's delta function a Gaussian's standard deviation of 1.2 meV, which is four spacings of the lower half of the modes. The modes have Bose–Einstein statistics, and the structure is frozen at every temperature. Anharmonicity, the long free paths of sound waves, any electrons' heat and a film's interfaces are left out.", "known_error": "It usually reads low, and it failed its check on films. For about 55 bulk oxide glasses at room temperature, it gave a median 0.8 of the measured value, and 0.65 to 1.1 for eight in ten. About a quarter of those were measured as diffusivities, which we multiplied by our own heat capacities. For 19 oxide and nitride films the median was 0.8 too, but that range was 0.5 to 1.6, and it predicted the changes between one laboratory's films no better than assuming none. In–Zn and In–Ga–Zn oxides read 0.45 to 0.75, and no oxide of Hf or Zr could be checked. Other temperatures are nearly unchecked, and the cold values can be much lower still, as Si₃N₄'s was at 100 K.", "at_300_k_w_per_m_k": 1.08, "along_x_y_and_z_at_300_k_w_per_m_k": [1.05, 1.1, 1.09], "by_temperature_w_per_m_k": {"100 K": 0.522, "150 K": 0.745, "200 K": 0.901, "250 K": 1.01, "300 K": 1.08, "400 K": 1.17, "500 K": 1.21, "600 K": 1.24}}, "dielectric_response": {"method": "Perturbation theory in r²SCAN+rVV10 by our DFT code, on a shifted 2×2×2 mesh, with the ions' part from the harmonic modes at Γ. One soft mode can dominate that part in a cell.", "known_error": "These weren't themselves checked against measurements. In 356 oxide cells both constants were a median 2% above those of a method in VASP, whose static constant erred by about 25% against measured oxides. That one was 1.6 to 1.8 times too high for five of nine films with much La or Zr, and only 0.4 to 0.6 of the four highest measured constants, those of Nb₂O₅, SrTa₂O₆, LaLuO₃ and a bismuth borate.", "electronic_dielectric_constant": 5.05, "static_dielectric_constant": 28.3, "mean_born_charges_e": {"Hf": 5.11, "N": -3.3, "O": -2.64, "Y": 3.97, "Zr": 5.17}}, "notes_on_the_results": {"remarks": ["2 of the 6 melts showed Bragg peaks at first, and ended amorphous only when cooled again, faster."]}, "run_times": ["r²SCAN+rVV10 relaxation, perturbation theory with a field and Allen–Feldman sums in our DFT code (96 atoms): 543 s on 16 vCPUs (AMD EPYC)."]}